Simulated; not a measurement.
{"property": "how strain changes a hop's barrier", "host": "bixbyite In2O3", "formula": "In2O3", "defect": "an interstitial Al", "symbol": "Al_i", "method": "Plane-wave PAW DFT, in a supercell of 160 sites with one k-point away from Γ, Gaussian smearing of 0.01 eV and no symmetry, at 0 K and without vibrations, dispersion or spin–orbit coupling. The starts are the lowest form and the highest saddle of the lowest path for long-range travel that a search with elastic bands had found in r²SCAN, without strain and with an older build. r²SCAN relaxed the atoms to 0.005 eV/Å without strain, and to 0.01 at each strain of the series. The saddle, to twice those forces, came from a minimum-mode search that tested its curvature and order once but not its ends, and was mostly followed by relaxations across that mode and our own Newton steps along it. HSE06 and PBEsol each moved the atoms again, without strain. Each method has its own lattice and elastic constants, and its cutoff's middle is 570 eV in r²SCAN, 510 eV in HSE06 and 510 eV in PBEsol. Each relaxed cell was searched for lower electronic states. A strained one starts from the unstrained structure and magnetic order, so another form may come lower under strain. Dipoles come from the stress less the perfect supercell's, averaged over the defect's own symmetry. Charged formation energies have Kumagai and Oba's correction, with r²SCAN's static permittivity and its slope in the strain. Their dipoles take the band edge's own slope, in place of the program's estimated offset. A barrier is a plain difference of energies.", "known_error": "This kind missed its check against measurements. The main methods missed five measured migration volumes, all small, by 93% of their mean size on average. Only one was in a host with a gap, germanium, where r²SCAN has the right sign but over twice the size. No saddle's anisotropy was checked. A migration volume can depend on the supercell's size, mostly in oxides and Ge. In r²SCAN a larger supercell changed 13 of 77 migration volumes by over 10% and 0.5 Å³, with a median of 19% among those. Ten of them were among the 32 in oxides, and two among the five in Ge.", "definitions": "Strain and stress are positive in tension. The conventional cell's a lies along x and its b in the plane of x and y, and tensors are listed as xx, yy, zz, yz, xz and xy. The elastic dipole is minus the formation energy's slope in the strain, with the atoms' chemical potentials fixed. The relaxation volume is that energy's slope in the pressure, where 1 Å³ is 6.24 meV/GPa. It's the crystal's change of volume at a fixed number of sites. An atom's listed neighbours are only its nearest, and may leave out bonds that are over about a tenth longer. A charged defect's values depend on where its electrons go, and have the Fermi level tied to the valence band's top unless they name the conduction band. Where a strain splits either edge, dipoles and slopes take its mean. The barrier is the saddle's energy over the lowest form's, which needn't lie beside it, and leaves out the defect's formation. The migration dipole is the saddle's less the mean over the lowest form's orientations, and a positive migration volume means that pressure raises the barrier. Under biaxial strain the crystal is a film on the named plane with a free face, and under uniaxial stress a bar along the named direction with free sides, both by linear elasticity. Slopes are for the printed orientation under each equivalent plane or direction. The series takes at each sign the one that lowers the energy most, as if the defect could turn, and does so for the form and the saddle separately, so it gives the easiest copy of this hop, which needn't be enough for long-range travel. The barrier's slopes hold only while a strain splits the lowest form's orientations by less than kT.", "notes": ["This charge needn't be the stable one at a given Fermi level."], "host_crystal": {"space_group": "Ia-3", "a_b_c_Å": {"r²SCAN": [10.157, 10.157, 10.157], "HSE06": [10.139, 10.139, 10.139], "PBEsol": [10.161, 10.161, 10.161]}, "volume_per_atom_Å3": {"r²SCAN": 13.1, "HSE06": 13.03, "PBEsol": 13.11}, "bulk_modulus_GPa": {"r²SCAN": 169, "HSE06": 171, "PBEsol": 159}, "elastic_constants_in_r²SCAN_GPa": {"C11": 254, "C12": 127, "C44": 65}, "band_gap_eV": {"r²SCAN": 1.67, "HSE06": 2.64, "PBEsol": 1.04}, "gap_under_pressure_meV_per_GPa": {"r²SCAN": 33.7, "HSE06": 37.1, "PBEsol": 33.1}}, "lowest_form": {"charge": 3, "net_spin_μB": 0, "structure_in_r²SCAN": {"point_group_within_0.1_Å": "2", "in_words": "One Al lies between the sites, with 4 O at 1.73 to 1.77 Å. The host's other largest moves are O by 0.54 Å and O by 0.54 Å.", "nearest_atoms_Å": ["Al 0.00 0.00 0.00", "O -0.92 -1.01 1.05", "O 0.92 -1.01 -1.05", "O 1.11 0.98 0.98", "O -1.11 0.98 -0.98"]}, "Bader_charges_and_volumes_in_r²SCAN": "Al +2.55 e and 3.2 Å³; the perfect host's In +1.96 e and 12.3 Å³; the perfect host's O -1.30 e and 13.6 Å³", "elastic_dipole_eV": {"r²SCAN": [23.8, 21.6, 21.2, 0.0, -2.5, 0.0], "HSE06": [23.7, 21.5, 21.2, 0.0, -2.2, 0.0], "PBEsol": [22.6, 20.9, 20.5, 0.0, -2.3, 0.0]}, "relaxation_volume_Å3": {"r²SCAN": 21.1, "HSE06": 20.7, "PBEsol": 21.5}, "relaxation_volume_with_the_Fermi_level_at_the_conduction_band_Å3": {"r²SCAN": 37.3, "HSE06": 38.5, "PBEsol": 37.4}}, "saddle": {"charge": 3, "net_spin_μB": 0, "structure_in_r²SCAN": {"point_group_within_0.1_Å": "1", "in_words": "One Al lies between the sites, with 3 O at 1.69 to 1.71 Å. The host's other largest moves are In by 0.62 Å, In by 0.38 Å, In by 0.35 Å and O by 0.31 Å.", "nearest_atoms_Å": ["Al 0.00 0.00 0.00", "O -1.49 -0.66 -0.44", "O 0.71 1.46 -0.52", "O 0.43 -0.63 1.53", "In -0.62 -2.51 0.72", "In 2.30 0.89 1.09", "In -0.80 1.04 -2.37"]}, "Bader_charges_and_volumes_in_r²SCAN": "Al +2.51 e and 4.1 Å³", "elastic_dipole_eV": {"r²SCAN": [19.9, 20.0, 15.9, -3.9, 5.1, 2.9], "HSE06": [19.8, 19.8, 15.6, -4.3, 5.2, 3.0], "PBEsol": [19.0, 19.4, 15.3, -3.6, 5.0, 2.7]}, "relaxation_volume_Å3": {"r²SCAN": 17.7, "HSE06": 17.2, "PBEsol": 18.0}, "relaxation_volume_with_the_Fermi_level_at_the_conduction_band_Å3": {"r²SCAN": 33.9, "HSE06": 35.0, "PBEsol": 33.9}}, "hop": {"largest_moves_between_its_ends": "Al by (1.2, -0.8, -1.3) Å", "barrier_eV": {"r²SCAN": 1.62, "HSE06": 1.74, "PBEsol": 1.48}, "migration_dipole_eV": {"r²SCAN": [-2.3, -2.3, -6.3, -3.9, 5.1, 2.9], "HSE06": [-2.4, -2.4, -6.6, -4.3, 5.2, 3.0], "PBEsol": [-2.4, -2.0, -6.1, -3.6, 5.0, 2.7]}, "migration_volume_Å3": {"r²SCAN": -3.5, "HSE06": -3.6, "PBEsol": -3.5}, "slopes_of_the_barrier": {"meV_per_%_of_biaxial_strain": {"(0 0 1)": {"r²SCAN": -18, "HSE06": -17, "PBEsol": -16}, "(0 1 0)": {"r²SCAN": 64, "HSE06": 67, "PBEsol": 64}, "(1 0 0)": {"r²SCAN": 63, "HSE06": 66, "PBEsol": 57}}, "meV_per_%_of_strain_under_uniaxial_stress": {"[1 1 0]": {"r²SCAN": -44, "HSE06": -46, "PBEsol": -42}, "[1 -1 0]": {"r²SCAN": 32, "HSE06": 35, "PBEsol": 31}, "[1 0 -1]": {"r²SCAN": 89, "HSE06": 92, "PBEsol": 87}, "[1 0 1]": {"r²SCAN": -45, "HSE06": -47, "PBEsol": -44}, "[0 1 -1]": {"r²SCAN": -30, "HSE06": -35, "PBEsol": -29}, "[0 1 1]": {"r²SCAN": 73, "HSE06": 80, "PBEsol": 67}}}, "classical_rates_with_an_assumed_prefactor_of_1e13_per_s": {"at_400_°C": {"log10_of_hops_per_s": {"r²SCAN": 0.9, "HSE06": 0.0, "PBEsol": 1.9}, "factor_at_1_GPa_of_pressure": {"r²SCAN": 1.4, "HSE06": 1.5, "PBEsol": 1.5}, "range_of_the_methods_in_decades": 1.9}}}, "agreement_of_the_methods": "Each of the defect's volumes and slopes has 3 methods. Of the 14 that aren't close to zero, they agree on every sign, and their range is a median 5% of the largest size.", "series_in_r²SCAN": {"hydrostatic_pressure": {"volume_change_%": [-1.5, 0.0, 1.5], "pressure_GPa": [2.63, 0.0, -2.44], "lowest_form": {"mean_distance_from_Al_to_its_4_nearest_O_Å": [1.748, 1.749, 1.751]}, "saddle": {"mean_distance_from_Al_to_its_3_nearest_O_Å": [1.697, 1.699, 1.702]}, "barrier_eV": [1.563, 1.618, 1.672]}, "biaxial_strain_on_(0 0 1)_unless_another_is_named": {"strain_%": [-2.0, -1.0, 0.0, 1.0, 2.0], "stress_GPa": [-5.35, -2.6, 0.0, 2.47, 4.81], "volume_change_per_unit_strain": 1.0, "lowest_form": {"plane": ["(1 0 0)", "(1 0 0)", null, "(0 0 1)", "(0 0 1)"], "mean_distance_from_Al_to_its_4_nearest_O_Å": [1.745, 1.747, 1.749, 1.749, 1.75]}, "saddle": {"plane": ["(0 1 0)", "(0 1 0)", null, "(0 0 1)", "(0 0 1)"], "mean_distance_from_Al_to_its_3_nearest_O_Å": [1.702, 1.699, 1.699, 1.702, 1.705]}, "barrier_eV": [1.515, 1.576, 1.618, 1.61, 1.581]}, "uniaxial_stress_along_[1 1 0]_unless_another_is_named": {"strain_%": [-1.0, 0.0, 1.0], "stress_GPa": [-1.76, 0.0, 1.7], "volume_change_per_unit_strain": 0.34, "lowest_form": {"direction": ["[1 0 1]", null, "[1 0 -1]"], "mean_distance_from_Al_to_its_4_nearest_O_Å": [1.749, 1.749, 1.75]}, "saddle": {"direction": ["[1 0 -1]", null, "[1 0 1]"], "mean_distance_from_Al_to_its_3_nearest_O_Å": [1.701, 1.699, 1.701]}, "barrier_eV": [1.555, 1.618, 1.608]}}, "run_times": ["r²SCAN relaxation and search for lower states of the perfect supercell, in the DFT code (160 atoms): 91 s on 16 vCPUs (AMD EPYC).", "r²SCAN relaxation and search for lower states, in the DFT code (161 atoms): 135 s on 16 vCPUs (AMD EPYC).", "r²SCAN relaxations and searches for lower states under strain of the perfect supercell, in the DFT code, 6 runs (160 atoms): 141 to 301 s each on 16 vCPUs (AMD EPYC).", "r²SCAN relaxations and searches for lower states under strain, in the DFT code (161 atoms): 951 s on 16 vCPUs (AMD EPYC).", "r²SCAN saddle search and search for lower states, in the DFT code (161 atoms): 614 s on 16 vCPUs (AMD EPYC).", "r²SCAN saddle searches and searches for lower states under strain, in the DFT code (161 atoms): 2,506 s on 16 vCPUs (Intel Xeon).", "HSE06 relaxation and search for lower states of the perfect supercell, in the DFT code (160 atoms): 33 s on one H200.", "HSE06 relaxation and search for lower states, in the DFT code (161 atoms): 41 s on one H200.", "HSE06 saddle search and search for lower states, in the DFT code (161 atoms): 43 s on one H200.", "PBEsol relaxation and search for lower states of the perfect supercell, in the DFT code (160 atoms): 94 s on 8 vCPUs (AMD EPYC).", "PBEsol relaxation and search for lower states, in the DFT code (161 atoms): 126 s on 8 vCPUs (AMD EPYC).", "PBEsol saddle search and search for lower states, in the DFT code (161 atoms): 173 s on 8 vCPUs (AMD EPYC)."]}